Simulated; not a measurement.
{"formula": "In2S3", "space_group": "I4_1/amd", "property": "a calculation that gave no result", "of": {"calculation": "a search for hops in a learned potential", "settings": {"ion": "S", "by": "interstitial"}}, "method": {"name": "a search for hops in a learned potential, for the crystal as relaxed in r²SCAN", "program": "UPET 0.3.1, and the DFT code"}, "notes": ["The remaining notes are on the crystal's structure and ground state.", "The gap in r²SCAN is typically 20 to 30% too narrow, by our tests."], "structure": {"origin_choice": 2, "cell": {"a": 7.678, "c": 32.653}, "sites": [["In", "8c", 0, 0, 0], ["In", "8e", 0, 0.25, 0.2045], ["In", "16h", 0, 0.018, 0.6679], ["S", "16h", 0, 0.0066, 0.7493], ["S", "16h", 0, 0.0118, 0.0778], ["S", "16h", 0, 0.0217, 0.4129]], "relaxed_in": "r²SCAN", "starting_structure": "a measured one from the Crystallography Open Database"}, "ground_state": {"method": "r²SCAN", "program": "dft", "energy_above_hull_meV_per_atom": 0, "magnetic_order": "none"}, "notes_on_the_results": {"notes": ["No barrier is given for interstitial S, since the search in the learned potential failed to reach the saddle of a hop that may decide the barrier, and a second search, in PET-OMat, gave no sound path either. So DFT had no sound path to calculate. The search ran in the learned potential PET-MAD, in a supercell of 80 atoms that repeats every 10.9 Å, with the crystal's lattice held. The interstitial and its saddles were then relaxed again in a cell of 320 atoms (20.4 Å), whose energies are given. The potential has no notion of charge. The interstitial can rest in several forms. Form A is a pair of S atoms 2.01 Å apart that share one S2 site. Form B, which is 0.29 eV higher, is a pair of S atoms 2.01 Å apart that share one S2 site. Form C, which is 0.44 eV higher, is a pair of S atoms 2.03 Å apart that share one S3 site. Form D, which is 0.49 eV higher, is a pair of S atoms 2.03 Å apart that share one S1 site. Form F, which is 0.56 eV higher, is a pair of S atoms 2.03 Å apart that share one S1 site. Form G, which is 0.62 eV higher, is a pair of S atoms 2.03 Å apart that share one S3 site. Form E is 0.55 eV higher. Energies are counted from the interstitial's lowest form. The interstitial's lowest hops are one from form C to form C, of 0.82 Å along a, with its saddle at 0.45 eV; one from form A to form B, in which the interstitial only turns in place, 2 atoms moving by 1.17 and 1.13 Å, at 0.55 eV; one from form A to form A, in which the interstitial only turns in place, 2 atoms moving by 1.19 and 1.19 Å, at 0.56 eV; one from form A to form C, in which 3 atoms move together, by 2.33, 0.98 and 0.92 Å, at 0.78 eV; one from form A to form C, in which 3 atoms move together, by 2.99, 0.98 and 0.92 Å, at 0.78 eV. Of 80 candidate hops, 45 were followed to a saddle, and 21 of those proved to be several hops in a row. The search dropped 5 of the 80 beforehand, for lying over about 5 eV halfway or for sliding to another resting place. As the potential relaxes them, without DFT, the hops that it followed to a saddle cross the crystal in the ab plane at 0.81 eV, which is at best an upper limit. That figure doesn't count as a value. Halfway along, and roughly relaxed by the potential in the smaller cell, 3 hops whose saddles weren't reached lie at 0.34 eV (though its saddle is probably over 0.63), 0.41 eV and 0.82 eV. The search broke down there, so that is no result. Their bands had their highest images at 3.31 eV, 4.28 eV and 0.93 eV when given up, which is no result either. The search was then repeated with PET-OMat as the potential. As the potential relaxes them, without DFT, the hops that it followed to a saddle cross the crystal in the ab plane at 0.71 eV. That figure doesn't count as a value. As the potential relaxes it, a form of the interstitial has equivalent places 0.7 Å apart, which the search counts as one. No saddle was sought for the step between them, so if the path needs that step, the barrier may be higher. Every barrier, place, length and energy here, but the perfect crystal's, comes from structures that the learned potential relaxed and DFT didn't. Fixed settings of the search for hops, unless a run says otherwise: BFGS relaxes the defect's forms to 0.015 eV/Å or for 150 steps, whichever comes first. Each hop is first relaxed halfway along, in up to 5 of the roomiest ways past the atoms in between. Only hops that may bear on a barrier, and a few more, get a band, by one of those ways. Another way gets one only if its middle lies below that band's top, so a lower way can be missed. A band starts with 5 to 9 images between its ends, and has springs of 1 eV/Å² and the improved tangent. FIRE moves it to 0.3 eV/Å or for 25 steps, and then, with its top image climbing and looser limits for the others, to 0.04 eV/Å or for 80 steps. A band that passes a resting place is split there. A top image that hasn't settled is then moved on its own, by BFGS. A hop is given up if its ends relax to other places, if over 0.12 eV/Å is left on its top image, or if an atom jumps over 2.2 Å between images. In a larger cell BFGS relaxes each form and saddle to 0.01 eV/Å or for 110 steps, with a saddle kept from moving along its unstable mode, or along its band if none is found. It counts as lost there if its fastest atom's distance to one of its 4 nearest neighbours changes by over 0.3 Å. Any band still running 120 minutes into the search is stopped, and so is any relaxation at 180 minutes. Fixed settings of the denser bands in PET-MAD: up to 12 hops that still have no saddle, and may decide the easiest path or the barrier that was asked for, get such bands from two starts, and keep the lower. Those have 7 to 35 images between their ends, whatever number the run has set, and springs of 5 eV/Å². FIRE moves them whole for up to 250 steps, and only then do their top images climb, by BFGS. They are given up 220 minutes into the search, and in this potential the search's other two limits on time are 180 minutes longer than usual. Within one search, any second potential only recalculates the energies, with no atom moved, and its figures aren't given here."]}, "run_times": {"this_calculation": ["The learned potential PET-MAD, relaxations and nudged elastic bands for an interstitial's hops, then single points of the smaller cell in PET-OMat (81 atoms, at least 45 paths, minima and saddles relaxed again with 321 atoms): 4.5 h on 16 vCPUs (AMD EPYC).", "The learned potential PET-OMat, relaxations and nudged elastic bands for an interstitial's hops, then single points of the smaller cell in PET-MAD (81 atoms, at least 44 paths, minima and saddles relaxed again with 321 atoms): 3.3 h on 16 vCPUs (AMD EPYC).", "Together these used 124 vCPU-hours."]}}